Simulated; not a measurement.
{"formula": "Ag2BAsS4", "space_group": "Pmn2_1", "property": "band gap", "method": {"name": "HSE06, without phonons or spin–orbit coupling, but for the values that name the coupling", "program": "dft", "known_error": "In our tests on 80 compounds of Cu or Ag, HSE06 missed the measured gap by 0.35 eV on average, and was usually too narrow."}, "notes": ["HSE06's band edges were sought on its k-mesh, at points where the ground state's bands lie at or near their edges, and where its own levels pointed to a narrower gap. So a place that symmetry doesn't fix is usually taken from those bands, and is only rough.", "Coordinates of k are in the reciprocal axes of the conventional cell."], "structure": {"cell": {"a": 8.198, "b": 6.496, "c": 5.89}, "sites": [["Ag", "4b", 0.2508, 0.1722, 0], ["B", "2a", 0, 0.6462, 0.0106], ["As", "2a", 0, 0.3116, 0.5242], ["S", "2a", 0, 0.3684, 0.1333], ["S", "2a", 0, 0.6351, 0.6691], ["S", "4b", 0.194, 0.7908, 0.0847]], "relaxed_in": "r²SCAN", "starting_structure": "a calculated one from the Alexandria database"}, "values": {"band_gap_eV": 1.95, "gap_type": "indirect", "valence_top_at": "zone-boundary point k = (0.5, 0, 0.5)", "conduction_bottom_at": "near k = (0.01, 0.5, 0.4)", "least_direct_gap_eV": 2.05, "least_direct_gap_at": "near k = (0, 0.07, 0.42)", "band_gap_with_spin_orbit_eV": 1.94}, "ground_state": {"method": "r²SCAN", "program": "dft", "energy_above_hull_meV_per_atom": 91, "band_gap_eV": 1.33, "magnetic_order": "none"}, "notes_on_the_results": {"notes": ["The gap with spin–orbit coupling is HSE06's, less the 0.01 eV that the coupling takes from the gap in r²SCAN on this structure."]}, "run_times": {"this_property": ["HSE06 single point with band energies (16 atoms, 54 k-points, bands at 11 k-points): 50 s on 16 vCPUs (AMD EPYC).", "r²SCAN+SOC single point with band energies (16 atoms, 36 k-points, with a search for the band edges over many further k-points): 66 s on 16 vCPUs (AMD EPYC).", "Together these used 31 vCPU-minutes.", "Of these, the runs added for a study of the band edges with spin–orbit coupling (methods run: r²SCAN+SOC) used 18 vCPU-minutes.", "A calculation may also rest on runs that weren't added for it."]}}